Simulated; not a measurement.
{"formula": "V2O5", "space_group": "Fdd2", "property": "Bader charges", "method": {"name": "r²SCAN, with Bader's analysis of the density", "program": "our DFT code", "known_error": "In our tests on over 100 crystals, our DFT code's and VASP's mean charges of an element differed by 0.01 e in the median, and by about 0.3 e at most, in perchlorates, where our DFT code's match a calculation with all the electrons."}, "notes": ["Sites are numbered by element in the order of the structure's list, and are given only where an element's atoms differ by 0.05 e or more.", "A Bader charge is not an oxidation state: in a salt it's usually smaller, and in an alloy it also counts how the atoms share the space.", "Our own script averages the atoms' charges, and gives any maximum of the density on a bond between two like atoms of a non-metal or metalloid to those atoms.", "The remaining notes are on the crystal's structure and ground state.", "In our tests on thirteen oxides of pentavalent V, the gap in r²SCAN was from 13% narrower than the measured one to 30% wider, and more often wider."], "caution": "The crystal's structure or ground state is in some doubt; see the notes after the results.", "values": {"mean_charges_e": {"V": 2.28, "O": -0.91}, "charges_of_unlike_sites_e": {"O1": -1.03, "O2": -1.03, "O3": -0.74}, "mean_basin_volumes_Å3": {"V": 8.0, "O": 19.6}}, "structure": {"cell": {"a": 10.146, "b": 19.975, "c": 5.525}, "sites": [["V", "16b", 0.0423, 0.0802, 0], ["O", "8a", 0, 0, 0.1127], ["O", "16b", 0.1018, 0.372, 0.4539], ["O", "16b", 0.1345, 0.3213, 0.0006]], "relaxed_in": "r²SCAN", "starting_structure": "a calculated one from the Alexandria database"}, "ground_state": {"method": "r²SCAN", "program": "our DFT code", "energy_above_hull_meV_per_atom": 52, "magnetic_order": "none"}, "notes_on_the_results": {"notes": ["The basins leave out 19% of the cell, where the density is under 0.001 electrons per bohr³.", "The remaining notes are on the crystal's structure and ground state.", "The crystal lies 52 meV per atom above another structure of this formula, one from our own calculations in space group P4/n.", "Another structure of this formula, a measured one (COD 2020756) in space group Pmmn, lies 40 meV per atom below the crystal."]}, "run_times": {"this_property": ["Our DFT code, r²SCAN single point with Bader charges (14 atoms, 160 k-points): 30 s on 4 vCPUs (AMD EPYC)."]}}